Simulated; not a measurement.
{"title": "Selective deposition: binding and first reactions of Hf(NO₃)₄ [tetrakis(nitrato)hafnium] on Cu₂O(100) with 5.6 bridging OH per nm² (a model of copper's native oxide)", "notation": "A star marks what is bound to the surface. NO₃ is nitrato.", "series": [{"series": "Selective deposition: Hf(NO₃)₄ [tetrakis(nitrato)hafnium] on each surface", "what_changes": "the surface"}, {"series": "Selective deposition: each precursor on Cu₂O(100) with 5.6 bridging OH per nm² (a model of copper's native oxide)", "what_changes": "the precursor"}], "method": {"slab": "The slab was cut from the bulk crystal, with 4 planes of Cu, and an H on each outer O of both sides, so that every Cu is Cu(I) with two bonds. The whole slab was relaxed, and its lower half then held. Three anneals of 1.5 ps from 550 K in r²SCAN+rVV10 found no lower form. For this record DFT relaxed all but the 56 held atoms of the slab's 120 (Cu₆₄H₁₆O₄₀), in a periodic cell of 11.96 by 11.96 Å at 90° (1.43 nm²) that is 32.5 Å high.", "dft": "Plane-wave PAW DFT, with a cutoff of 540 eV (around which the plane waves fade out), the Γ point alone, Gaussian smearing of 0.01 eV and a dipole correction. Each gas is one molecule in a box, at the same cutoff. Structures were converged on r²SCAN+rVV10's own forces, to 0.03 eV/Å unless a doubt says otherwise, by our optimiser, in which a learned potential only chooses the next point. Each energy is then a single point with a search for lower electronic states, magnetic ones included. The values in HSE06-D3(BJ), optB88-vdW and rev-vdW-DF2 are such single points on r²SCAN+rVV10's structures, and not those methods' own minima or saddles. ωB97M-V was run only where r²SCAN+rVV10 gives the slab a gap of over 1.2 eV in all the states concerned.", "search_for_poses": "Poses of the whole molecule were proposed by the learned potential PET-MAD-S 1.6.0 and another learned potential, from 240 starts and by brief heating. DFT relaxed 6 of the lowest. The bound state is the lowest that stayed whole, of those and of the reactions' own starts, and a lower one may exist.", "search_for_reactions": "The sorts of reaction were chosen by rule, from the molecule's groups and the face's sites. Each was searched with the potential PET-MAD (PET-MAD-S 1.6, learned from r²SCAN without spin), with D3(BJ) added, from many docked starts at a few sites of each kind and from the lowest poses, by climbing from half-made bonds and by driving them. A second search with a learned potential proposed further paths. DFT followed the likeliest paths of the likeliest sorts, going by their tops and by how firmly their products are held. A product is its own path's, and a lower one may lie at another site. A saddle has a negative curvature in DFT, and was followed down on both sides. No barrier was searched for between the gas, the bound state and a path's own start. A lower path, or another reaction altogether, may exist.", "warnings": "The optimiser's points go through the program's interface for dynamics, which can warn of a trajectory's energy whenever the search jumps to an unrelated structure. A real change of electronic state at a given structure shows against its single point, and is then listed as a doubt.", "states": "All of these are r²SCAN+rVV10's, unless a key names another method. An atom's number is its place in the cell, and a bonded neighbour is any atom within about 1.3 times the sum of the covalent radii, which at a saddle can be a mere contact. Energies count from the surface before the step, with any arriving gas far away. An imaginary wavenumber is from DFT's curvature along a direction that the optimiser's model gave, so its size is a lower limit. A slab's gap and edges are those of the whole thin slab at its k-points, surface states and underside included, so they aren't the material's own. Where a molecule has no bound empty level, its LUMO is a state of its box. The dipole is the whole cell's, and is positive where its positive end is on top. Lists of vibrations hold the other atoms still, and so can give a smaller imaginary one. Positions are those of the molecule and the atoms that hold it, with the vacuum along +z."}, "known_errors": ["This method's transition states missed our check against measurements: r²SCAN+rVV10 put 18 of 19, mostly of small molecules on silicon and metals, lower against the gas than experiments do, and was off by 0.38 eV on average (76% of their mean size, or 3.7 decades in a rate at 250 °C), and rev-vdW-DF2 by 0.30 eV (59%). A second check judged r²SCAN+rVV10's mean errors by pass marks that we fixed beforehand. Its measurements are mostly of small molecules, and its desorptions mostly of weakly bound ones, near 200 K. The 55 free-energy barriers to desorption from metals were 22% off, mostly too high, which passes, but is no better than guessing one value for all (rev-vdW-DF2 was 30% off, mostly too low, and misses). Without Au and Ag r²SCAN+rVV10's error is 32%, which would miss. The 31 on bare oxides and graphite were 18% off, which passes (rev-vdW-DF2 was 29% off, and misses). The 20 prefactors of desorption were 1.5 decades off, mostly too high, which only just passes, but is no better than guessing one value for all. The 16 free-energy barriers to a first reaction on metals were 26% off, mostly too low, which misses (rev-vdW-DF2 was 26% off, mostly too low, and misses). The 14 free-energy barriers to a layer's decomposition on metals were 51% off, mostly too high, which misses, and is no better than guessing one value for all (rev-vdW-DF2 was 50% off, and misses). The worst was four times too high, in a perfect layer that left its fragments no free site, and 3 more layers gave no value. The 10 chances that a precursor reacts at a collision were 4.2 decades off, too high in 8, which misses, and is no better than guessing one value for all (rev-vdW-DF2 was 4.0 decades off, too high in 8, and misses). About half of those references are our estimates from the dose that saturates a face, whereas the calculation is for its best site. The 12 chances that H₂ or CH₄ reacts at a collision with a metal were 1.6 decades off, too high in 12, which passes (rev-vdW-DF2 was 1.0 decades off, too high in 10, and passes). The 43 full layers' densities were 27% off, which misses. On metals the outcome was right for 42 of 43 molecules that react on heating, and 18 of 27 that leave whole, which misses. Another 5 of its slowest cases hadn't ended. No rate was checked for a precursor of Mo, Ru or Hf, on a native oxide, or for any precursor on a layer.", "In r²SCAN+rVV10, 39 bound states moved by 0.02 eV on average (1% of the binding), and by 0.2 eV at most. The tops of 34 fastest reactions moved by 0.11 eV (11% of the barrier): four were lower by 0.1 to 0.5 eV, and three were higher, the worst by 0.8 and 1.2 eV. Once a slower reaction's top fell by 0.5 eV, which made it the fastest. Both searches share their potentials and their rules for sites, so they can miss the same path.", "Outside the rates, energies are electronic ones, extrapolated to no smearing, with no zero-point, thermal or entropy terms and no spin–orbit coupling. They hold for this slab and coverage, and the slab's size wasn't varied for this case.", "The face is one ideal slab, without steps, defects or impurities other than any that its description names, and it carries one such molecule in each cell.", "These are calculated steps on ideal slabs, and no forecast of whether or where a film grows, even where the methods agree. A rule that we built on such steps called 22 of 50 published cases of selective deposition rightly (44%), where always saying “no selectivity” gets 25."], "doubts": ["A real native oxide is disordered, can have Cu(II) at its top, and has the metal beneath it. This slab has none of those, and no Cu that lacks a bond."], "binding": {"value": {"quantity": "adsorption energy, which is negative where it binds. With its sign turned it's the barrier to desorption, if none lies in the way of adsorption", "eV": {"r²SCAN+rVV10": -1.9, "HSE06-D3(BJ)": -1.7, "optB88-vdW": -1.72, "rev-vdW-DF2": -1.43}, "agreement": "The slab's 4 methods with dispersion agree on the sign, and span 0.47 eV, or 25% of r²SCAN+rVV10's value."}, "relaxed_poses_above_the_lowest_in_r²SCAN+rVV10_eV": "0.00, 0.00, 0.05, 0.09, 0.13, 0.41. These are the relaxations' own energies, before any search for a lower magnetic state.", "held_by": "1 bond between its Hf and the face's O and 4 hydrogen bonds between its O and the face's H", "shortest_distances_Å": {"its Hf to the face's O": 2.2, "its O to the face's H": 1.94}, "its_most_stretched_bond": "Hf–O, by 5%", "states": {"the surface alone": {"bonded_neighbours_Å": {"O102": "H118 0.97, Cu86 1.85, Cu94 1.85", "H118": "O102 0.97"}, "bader_charges_e": {"O102": -1.16, "H118": 0.57}, "gap_eV": {"r²SCAN+rVV10": 1.15, "HSE06-D3(BJ)": 2.39}, "band_edges_from_the_vacuum_eV": {"r²SCAN+rVV10": {"highest_filled": -4.16, "lowest_empty": -3.0}, "HSE06-D3(BJ)": {"highest_filled": -4.9, "lowest_empty": -2.51}}, "dipole_e_Å": 0.01}, "the free molecule": {"bonded_neighbours_Å": {"Hf121": "8 O at 2.18 to 2.18, N127 2.62, N135 2.62, N123 2.62, N131 2.62"}, "bader_charges_e": {"Hf121": 2.7}, "homo_lumo_gap_eV": {"r²SCAN+rVV10": 4.41, "HSE06-D3(BJ)": 5.88}}, "the bound molecule": {"bonded_neighbours_Å": {"O102": "H118 0.98, Cu94 1.93, Cu86 1.97, Hf121 2.20", "H118": "O102 0.98", "Hf121": "9 O at 2.18 to 2.29, N127 2.66, N135 2.66, N131 2.68, N123 2.69"}, "bader_charges_e": {"O102": -1.22, "H118": 0.58, "Hf121": 2.7, "sum over the atoms from the gas": -0.21}, "gap_eV": {"r²SCAN+rVV10": 0.62, "HSE06-D3(BJ)": 1.75}, "dipole_e_Å": -0.59}}, "vibrations": {"method": "r²SCAN+rVV10, harmonic, with imaginary wavenumbers written as negative", "moving_atoms": "H5HfN4O13", "zero_point_energy_less_the_reactants_eV": 0.06, "wavenumbers_per_cm": [3618, 3603, 3596, 3586, 3550, 1683, 1656, 1628, 1598, 1281, 1274, 1235, 1221, 1035, 1029, 1025, 1019, 959, 877, 849, 845, 844, 805, 794, 785, 782, 780, 777, 770, 769, 714, 710, 707, 701, 667, 641, 635, 627, 582, 482, 395, 326, 318, 317, 301, 290, 282, 271, 263, 257, 239, 227, 218, 199, 188, 170, 154, 130, 116, 102, 87, 80, 78, 66, 57, 51, 45, 25, 24]}, "positions_Å": "Cu86 -0.13 10.28 13.72; Cu94 -0.02 7.63 13.80; O102 0.29 8.98 15.15; H118 1.26 9.04 15.17; Hf121 -0.39 8.96 17.24; O122 1.41 10.32 17.10; N123 0.72 11.38 16.86; O124 1.21 12.46 16.67; O125 -0.55 11.16 16.83; O126 -0.90 7.72 19.04; N127 -0.42 8.57 19.87; O128 -0.45 8.45 21.05; O129 0.12 9.59 19.27; O130 -2.35 9.73 18.13; N131 -3.03 9.41 17.11; O132 -4.21 9.56 17.00; O133 -2.30 8.90 16.15; O134 1.27 7.51 17.41; N135 0.58 6.49 17.03; O136 0.98 5.37 17.07; O137 -0.60 6.81 16.61"}, "reactions": [{"sort": "exchange of its NO₃ with the face's O–H", "equation": "O–H* + Hf(NO₃)₄ → O–Hf(NO₃)₃* + HNO₃", "reacting_bonds": {"where_the_path's_search_began": "at an OH bonded to two Cu, with that group's own hydrogen", "bonds_to_form": ["H118–O122", "Hf121–O102"], "bonds_to_break": ["O102–H118"], "bonds_free_to_break_or_stay": ["Hf121–O122", "Hf121–O125"]}, "outcome": "One saddle was found on the path.", "values": [{"quantity": "barrier, from the bound molecule to the highest saddle", "eV": {"r²SCAN+rVV10": 0.55, "HSE06-D3(BJ)": 0.53, "optB88-vdW": 0.46, "rev-vdW-DF2": 0.46}, "agreement": "The slab's 4 methods with dispersion span 0.09 eV, or 16% of r²SCAN+rVV10's value."}, {"quantity": "energy of the highest saddle, from the reactants apart", "eV": {"r²SCAN+rVV10": -1.35, "HSE06-D3(BJ)": -1.17, "optB88-vdW": -1.26, "rev-vdW-DF2": -0.97}, "agreement": "The slab's 4 methods with dispersion agree on the sign, and span 0.38 eV, or 28% of r²SCAN+rVV10's value."}, {"quantity": "reaction energy with all the products on the surface, from the reactants apart", "eV": {"r²SCAN+rVV10": -1.35, "HSE06-D3(BJ)": -1.17, "optB88-vdW": -1.27, "rev-vdW-DF2": -0.97}, "agreement": "The slab's 4 methods with dispersion agree on the sign, and span 0.38 eV, or 28% of r²SCAN+rVV10's value."}, {"quantity": "reaction energy with the by-product in the gas, from the reactants apart", "eV": {"r²SCAN+rVV10": -0.72, "HSE06-D3(BJ)": -0.81, "optB88-vdW": -0.79, "rev-vdW-DF2": -0.58}, "agreement": "The slab's 4 methods with dispersion agree on the sign, and span 0.23 eV, or 32% of r²SCAN+rVV10's value."}, {"quantity": "desorption energy of the by-product, which includes the surface's relaxation afterwards, with no barrier searched for", "eV": {"r²SCAN+rVV10": 0.63, "HSE06-D3(BJ)": 0.36, "optB88-vdW": 0.47, "rev-vdW-DF2": 0.39}, "agreement": "The slab's 4 methods with dispersion agree on the sign, and span 0.27 eV, or 43% of r²SCAN+rVV10's value."}], "notes": ["Where two minima follow each other on the path, the saddle between them wasn't located. They can differ in conformation or in bonding."], "states": [{"state": "the path's start", "is": "a minimum", "energy_eV": -1.73, "lengths_Å": {"H118–O122": 2.33, "Hf121–O102": 2.18, "O102–H118": 0.98, "Hf121–O122": 2.25, "Hf121–O125": 2.26}, "bonded_neighbours_Å": {"O102": "H118 0.98, Cu94 1.91, Cu86 1.96, Hf121 2.18", "H118": "O102 0.98", "Hf121": "9 O at 2.18 to 2.26, N131 2.65, N135 2.67, N127 2.68, N123 2.70", "O122": "N123 1.29, Hf121 2.25", "O125": "N123 1.28, Hf121 2.26"}, "bader_charges_e": {"O102": -1.22, "H118": 0.57, "Hf121": 2.7, "O122": -0.63, "O125": -0.6, "sum over the atoms from the gas": -0.21}, "gap_eV": {"r²SCAN+rVV10": 0.88, "HSE06-D3(BJ)": 2.05}, "dipole_e_Å": -0.65}, {"state": "intermediate 1", "is": "a minimum", "energy_eV": -1.45, "lengths_Å": {"H118–O122": 1.54, "Hf121–O102": 2.09, "O102–H118": 1.02, "Hf121–O122": 3.37, "Hf121–O125": 2.14}, "other_bonds_since_the_reactants": "Hf121–N123 parted"}, {"state": "the saddle", "is": "a saddle", "energy_eV": -1.35, "lengths_Å": {"H118–O122": 1.1, "Hf121–O102": 2.0, "O102–H118": 1.36, "Hf121–O122": 3.36, "Hf121–O125": 2.26}, "angles_deg": {"O102–H118–O122": 173, "Hf121–O122–H118": 40, "H118–O102–Hf121": 100, "O122–Hf121–O102": 47, "O125–Hf121–O102": 80}, "imaginary_wavenumber_per_cm": 28, "bonded_neighbours_Å": {"O102": "Cu94 1.88, Cu86 1.90, Hf121 2.00", "H118": "O122 1.10", "Hf121": "8 O at 2.00 to 2.28, N127 2.66, N135 2.67, N131 2.67", "O122": "H118 1.10, N123 1.32", "O125": "N123 1.27, Hf121 2.26"}, "bader_charges_e": {"O102": -1.24, "H118": 0.64, "Hf121": 2.69, "O122": -0.66, "O125": -0.62}, "gap_eV": {"r²SCAN+rVV10": 0.46, "HSE06-D3(BJ)": 1.49}, "dipole_e_Å": -0.44, "other_bonds_since_the_reactants": "Hf121–N123 parted"}, {"state": "the path's end", "is": "a minimum", "energy_eV": -1.35, "lengths_Å": {"H118–O122": 1.08, "Hf121–O102": 1.99, "O102–H118": 1.41, "Hf121–O122": 3.36, "Hf121–O125": 2.27}, "bonded_neighbours_Å": {"O102": "Cu94 1.88, Cu86 1.89, Hf121 1.99", "H118": "O122 1.08", "Hf121": "8 O at 1.99 to 2.28, N127 2.67, N135 2.67, N131 2.67", "O122": "H118 1.08, N123 1.33", "O125": "N123 1.26, Hf121 2.27"}, "bader_charges_e": {"O102": -1.24, "H118": 0.64, "Hf121": 2.69, "O122": -0.66, "O125": -0.61}, "gap_eV": {"r²SCAN+rVV10": 0.47, "HSE06-D3(BJ)": 1.5}, "dipole_e_Å": -0.43, "other_bonds_since_the_reactants": "Hf121–N123 parted"}, {"state": "the surface after the step", "is": "a minimum", "lengths_Å": {"Hf121–O102": 1.88}, "bonded_neighbours_Å": {"O102": "Cu94 1.85, Cu86 1.85, Hf121 1.88", "Hf121": "O102 1.88, O133 2.17, O137 2.18, O129 2.19, O130 2.23, O134 2.23, O126 2.26, N131 2.65, N135 2.65, N127 2.66"}, "bader_charges_e": {"O102": -1.2, "Hf121": 2.64}, "gap_eV": {"r²SCAN+rVV10": 0.48, "HSE06-D3(BJ)": 1.49}, "band_edges_from_the_vacuum_eV": {"r²SCAN+rVV10": {"highest_filled": -4.4, "lowest_empty": -3.91}, "HSE06-D3(BJ)": {"highest_filled": -4.98, "lowest_empty": -3.49}}, "dipole_e_Å": -0.18}, {"state": "the leaving gas", "is": "a molecule of NHO₃", "lengths_Å": {"H118–O122": 0.97}, "bonded_neighbours_Å": {"H118": "O122 0.97", "O122": "H118 0.97, N123 1.42", "O125": "N123 1.21"}, "bader_charges_e": {"H118": 0.6, "O122": -0.68, "O125": -0.45}, "homo_lumo_gap_eV": {"r²SCAN+rVV10": 5.13, "HSE06-D3(BJ)": 6.71}}], "vibrations_at_its_top": {"method": "r²SCAN+rVV10, harmonic, with imaginary wavenumbers written as negative", "moving_atoms": "H4HfN4O13", "zero_point_energy_less_the_reactants_eV": -0.04, "wavenumbers_per_cm": [3604, 3601, 3578, 1723, 1677, 1660, 1617, 1597, 1538, 1262, 1229, 1216, 1154, 1122, 1009, 1003, 1001, 997, 894, 854, 840, 794, 789, 774, 773, 772, 755, 748, 723, 708, 701, 700, 656, 643, 625, 620, 610, 440, 333, 323, 296, 289, 278, 271, 263, 246, 230, 219, 204, 188, 170, 157, 132, 122, 102, 100, 90, 74, 70, 63, 60, 46, 41, 32, 18, -28]}, "positions_Å": {"the saddle": "Cu86 0.13 10.27 13.89; Cu94 0.13 7.61 13.91; O102 0.34 8.94 15.22; H118 1.66 8.93 15.55; Hf121 -0.47 8.95 17.05; O122 2.69 8.85 15.93; N123 2.62 8.10 17.01; O124 3.62 7.66 17.48; O125 1.47 7.86 17.47; O126 -2.38 9.47 18.07; N127 -3.10 9.39 17.01; O128 -4.28 9.54 17.00; O129 -2.40 9.11 15.95; O130 -1.20 6.91 17.17; N131 -1.00 6.75 18.46; O132 -1.25 5.73 19.02; O133 -0.54 7.79 19.01; O134 -0.69 11.17 16.63; N135 0.26 11.49 17.44; O136 0.66 12.59 17.60; O137 0.74 10.44 18.05", "the surface after the step": "Cu86 0.12 10.39 13.69; Cu94 0.11 7.54 13.69; O102 0.23 8.97 14.86; Hf121 -0.29 8.98 16.67; O126 -1.97 9.00 18.18; N127 -2.88 8.99 17.28; O128 -4.05 8.99 17.50; O129 -2.40 8.98 16.07; O130 -0.66 6.78 16.68; N131 0.45 6.52 17.29; O132 0.84 5.42 17.53; O133 1.10 7.60 17.61; O134 -0.65 11.18 16.65; N135 0.45 11.46 17.26; O136 0.84 12.56 17.48; O137 1.10 10.38 17.60"}}, {"sort": "scission of its Hf–NO₃ bond", "equation": "Hf(NO₃)₄ → Hf(NO₃)₃* + NO₃*", "reacting_bonds": {"where_the_path's_search_began": "with the molecule's Hf brought to an OH bonded to two Cu, and its O to a Cu atom bonded to two O, across the bond between those", "bonds_to_form": ["Hf121–O102", "O125–Cu86"], "bonds_to_break": ["Hf121–O122", "Hf121–O125"], "bonds_free_to_break_or_stay": ["O102–Cu86"]}, "outcome": "One saddle was found on the path. The product has a lower form, which a learned potential found and DFT relaxed, and the way to it wasn't calculated. The reaction energy is that form's.", "values": [{"quantity": "barrier, from the bound molecule to the highest saddle", "eV": {"r²SCAN+rVV10": 1.35, "HSE06-D3(BJ)": 1.57, "optB88-vdW": 1.34, "rev-vdW-DF2": 1.34}, "agreement": "The slab's 4 methods with dispersion span 0.23 eV, or 17% of r²SCAN+rVV10's value."}, {"quantity": "energy of the highest saddle, from the reactants apart", "eV": {"r²SCAN+rVV10": -0.55, "HSE06-D3(BJ)": -0.14, "optB88-vdW": -0.38, "rev-vdW-DF2": -0.09}, "agreement": "The slab's 4 methods with dispersion agree on the sign, and span 0.46 eV, or 84% of r²SCAN+rVV10's value."}, {"quantity": "reaction energy with all the products on the surface, from the reactants apart", "eV": {"r²SCAN+rVV10": -1.82, "HSE06-D3(BJ)": -1.43, "optB88-vdW": -1.49, "rev-vdW-DF2": -1.22}, "agreement": "The slab's 4 methods with dispersion agree on the sign, and span 0.60 eV, or 33% of r²SCAN+rVV10's value."}], "states": [{"state": "the saddle", "is": "a saddle", "energy_eV": -0.55, "lengths_Å": {"Hf121–O102": 1.99, "O125–Cu86": 2.04, "Hf121–O122": 3.34, "Hf121–O125": 3.14, "O102–Cu86": 3.14}, "angles_deg": {"O122–Hf121–O102": 53, "O125–Hf121–O102": 60, "Cu86–O102–Hf121": 116, "Hf121–O125–Cu86": 114, "O102–Cu86–O125": 60}, "imaginary_wavenumber_per_cm": 58, "bonded_neighbours_Å": {"Cu86": "O75 1.95, O125 2.04, Cu70 2.45, Cu62 2.51, Cu94 2.58", "O102": "H118 0.99, Cu94 1.93, Hf121 1.99", "Hf121": "O102 1.99, O137 2.14, O129 2.15, O133 2.16, O130 2.23, O134 2.24, O126 2.24, N127 2.63, N135 2.63, N131 2.64", "O122": "N123 1.26", "O125": "N123 1.30, Cu86 2.04"}, "bader_charges_e": {"Cu86": 0.48, "O102": -1.25, "Hf121": 2.68, "O122": -0.59, "O125": -0.67, "sum over the atoms from the gas": -0.36}, "gap_eV": {"r²SCAN+rVV10": 0.37, "HSE06-D3(BJ)": 1.39}, "dipole_e_Å": -0.48, "other_bonds_since_the_reactants": "Hf121–N123 parted"}, {"state": "the settled product", "bonded_neighbours_Å": {"Cu86": "O75 1.84, O125 1.87, Cu70 2.78, Cu62 2.78", "O102": "H118 0.97, Cu94 1.90, Hf121 2.04", "Hf121": "8 O at 2.04 to 2.24, N127 2.65, N131 2.66, N135 2.67", "O122": "N123 1.24", "O125": "N123 1.32, Cu86 1.87"}, "bader_charges_e": {"Cu86": 0.62, "O102": -1.23, "Hf121": 2.72, "O122": -0.54, "O125": -0.66}, "gap_eV": {"r²SCAN+rVV10": 0.89, "HSE06-D3(BJ)": 2.03}, "dipole_e_Å": -0.71}]}], "rates": {"about": "Rates are by transition-state theory, from each named method's energies on r²SCAN+rVV10's structures, with a value for each temperature. The spread is the range of the methods' logarithms. rev-vdW-DF2 and optB88-vdW are close kin, so their agreement shows little. Gases are ideal, with their translation, rigid rotation, symmetry number and spin. Calculated vibrations are r²SCAN+rVV10's harmonic ones, of the whole molecule and of the surface's light atoms that it engages. A small imaginary one counts as real, and any under 50 cm⁻¹ is raised to that. Estimated vibrations come from a rule of ours, which turns a gas's rigid motions into soft vibrations and is fitted to calculated ones, so their prefactors are only typical ones. On 919 calculated states, most of them outside that fit, it misses the free energy's thermal part by 12% on average (about 13-fold in a rate at 280 °C), and by far more with bulky ligands, so it's shifted to match a like calculated state where there is one. Every site is taken to cover 0.2 nm², to match the calculated one, to ignore its neighbours and to trap each molecule that strikes it while it's empty. Desorption follows from that by detailed balance. “At once” marks a constant over kT/h, about 10¹³ s⁻¹, where this theory fails and no spread is given. A reaction's rate is how fast an unreacted site is converted for good, if that were its only reaction. A product can fall back until its by-product leaves, or until a further step uses it up, which is assumed to take a second. Only the time that a site spends unreacted is counted, so a rate can exceed that step's. The rate includes the wait for a molecule, so it can't exceed the collisions, and methods that all reach that limit may still differ on the barrier. Tunnelling, other conformers and a weakly bound molecule's free gliding are left out, so the spread isn't the whole error. These are single steps on an ideal face, and not rates of growth.", "celsius": [150, 250, 350, 450], "gas_pressure_Pa": 10, "log10_collisions_with_a_site_per_second": [4.1, 4.0, 4.0, 4.0], "the_whole_molecule": {"vibrations": "calculated", "entropy_of_adsorption_J_per_mol_K_at_250_C_and_1_bar": -226, "desorption": {"log10_prefactor_per_second_at_250_C": 19.6, "arrhenius_activation_energy_eV_at_250_C": {"r²SCAN+rVV10": 1.78, "rev-vdW-DF2": 1.31, "optB88-vdW": 1.61, "HSE06-D3(BJ)": 1.59}, "log10_rate_constant_per_second": {"r²SCAN+rVV10": [-1.6, 2.5, 5.2, 7.2], "rev-vdW-DF2": [4.0, 7.0, 9.0, 10.4], "optB88-vdW": [0.5, 4.1, 6.6, 8.4], "HSE06-D3(BJ)": [0.7, 4.3, 6.8, 8.5], "spread": [5.6, 4.5, 3.8, 3.2]}}, "log10_share_of_sites_taken_if_it_did_not_react": {"r²SCAN+rVV10": [0.0, 0.0, -1.2, -3.2], "rev-vdW-DF2": [-0.3, -2.9, -5.0, -6.5], "optB88-vdW": [0.0, -0.4, -2.6, -4.4], "HSE06-D3(BJ)": [0.0, -0.5, -2.8, -4.5], "spread": [0.3, 2.9, 3.8, 3.3]}}, "reactions": [{"equation": "O–H* + Hf(NO₃)₄ → O–Hf(NO₃)₃* + HNO₃", "vibrations": "calculated", "over_its_transition_state_from_the_bound_molecule": {"log10_prefactor_per_second_at_250_C": 13.2, "arrhenius_activation_energy_eV_at_250_C": {"r²SCAN+rVV10": 0.46, "rev-vdW-DF2": 0.38, "optB88-vdW": 0.38, "HSE06-D3(BJ)": 0.45}, "log10_rate_constant_per_second": {"r²SCAN+rVV10": [7.7, 8.7, 9.5, 10.0], "rev-vdW-DF2": [8.7, 9.6, 10.2, 10.6], "optB88-vdW": [8.7, 9.6, 10.2, 10.6], "HSE06-D3(BJ)": [7.8, 8.9, 9.6, 10.1], "spread": [1.0, 0.9, 0.7, 0.6]}}, "log10_reverse_rate_constant_per_second": {"r²SCAN+rVV10": [12.6, 12.5, 12.5, 12.5], "rev-vdW-DF2": [12.6, 12.5, 12.5, 12.5], "optB88-vdW": [12.5, 12.5, 12.5, 12.5], "HSE06-D3(BJ)": [12.5, 12.5, 12.5, 12.5], "spread": [0.1, 0.0, 0.0, 0.0]}, "desorption_of_its_by_product": {"log10_prefactor_per_second_at_250_C": 18.2, "arrhenius_activation_energy_eV_at_250_C": {"r²SCAN+rVV10": 0.59}, "log10_rate_constant_per_second": {"r²SCAN+rVV10": [11.1, 12.5, "at once", "at once"], "rev-vdW-DF2": ["at once", "at once", "at once", "at once"], "optB88-vdW": ["at once", "at once", "at once", "at once"], "HSE06-D3(BJ)": ["at once", "at once", "at once", "at once"]}}, "log10_chance_that_a_colliding_molecule_reacts_before_it_leaves": {"r²SCAN+rVV10": [0.0, 0.0, 0.0, 0.0], "rev-vdW-DF2": [0.0, 0.0, 0.0, -0.2], "optB88-vdW": [0.0, 0.0, 0.0, 0.0], "HSE06-D3(BJ)": [0.0, 0.0, 0.0, 0.0], "spread": [0.0, 0.0, 0.0, 0.2]}, "log10_rate_per_site_per_second_if_it_were_the_only_reaction": {"r²SCAN+rVV10": [4.1, 4.0, 4.0, 4.0], "rev-vdW-DF2": [4.1, 4.0, 4.0, 3.7], "optB88-vdW": [4.1, 4.0, 4.0, 4.0], "HSE06-D3(BJ)": [4.1, 4.0, 4.0, 4.0], "spread": [0.0, 0.0, 0.0, 0.3]}}, {"equation": "Hf(NO₃)₄ → Hf(NO₃)₃* + NO₃*", "note": "By r²SCAN+rVV10 at 250 °C its product mostly falls back, so its rate rests on the assumed further step, and would be higher if that is quicker.", "vibrations": "calculated and estimated", "over_its_transition_state_from_the_bound_molecule": {"log10_prefactor_per_second_at_250_C": 13.2, "log10_rate_constant_per_second": {"r²SCAN+rVV10": [-2.5, 0.5, 2.5, 4.0], "rev-vdW-DF2": [-2.4, 0.6, 2.6, 4.1], "optB88-vdW": [-2.4, 0.5, 2.6, 4.0], "HSE06-D3(BJ)": [-5.1, -1.6, 0.8, 2.5], "spread": [2.7, 2.2, 1.8, 1.6]}}, "log10_rate_per_site_per_second_if_it_were_the_only_reaction": {"r²SCAN+rVV10": [-2.5, -0.1, -1.2, -3.1], "rev-vdW-DF2": [-2.7, -4.1, -6.0, -7.3], "optB88-vdW": [-2.5, -1.8, -3.8, -5.4], "HSE06-D3(BJ)": [-5.1, -2.5, -4.3, -5.8], "spread": [2.6, 4.0, 4.8, 4.2]}}]}, "run_times": ["placing of the adsorbate's starts, by geometry alone: 4 s on 4 vCPUs (Intel Xeon).", "relaxations with a learned potential, and not DFT, 2 runs (137 atoms): 2 to 44 s each on one shared H100.", "anneals by molecular dynamics, and relaxations with a learned potential, and not DFT, 3 runs (132 to 137 atoms): 40 to 66 s each on one shared H100.", "search for poses with the learned potential PET-MAD-S 1.6.0 and D3 (137 atoms): 1,481 s on 16 vCPUs (Intel Xeon).", "r²SCAN+rVV10 relaxation, with the learned potential PET-MAD choosing the steps, 13 runs (120 to 137 atoms): 53 to 837 s each on 16 vCPUs (AMD EPYC, Intel Xeon).", "r²SCAN+rVV10 single point, with a search for lower electronic states, 15 runs (120 to 137 atoms): 114 to 998 s each on 16 vCPUs (AMD EPYC, Intel Xeon).", "r²SCAN+rVV10 relaxation of a molecule in the DFT code, with the learned potential PET-MAD choosing the steps (17 atoms): 43 s on 16 vCPUs (AMD EPYC).", "r²SCAN+rVV10 single point of a molecule in the DFT code, with a search for lower electronic states (17 atoms): 58 s on 16 vCPUs (AMD EPYC).", "search for the step's paths with the learned potential PET-MAD and D3(BJ), 2 runs (137 atoms): 5,102 to 6,227 s each on 32 vCPUs (AMD EPYC, Intel Xeon).", "first guesses at the step's saddles with the learned potential PET-MAD and D3(BJ), 2 runs (137 atoms): 361 to 372 s each on 16 vCPUs (Intel Xeon).", "searches for saddles and their ends with a learned potential, and not DFT, 6 runs (137 atoms): 47 to 429 s each on one shared H100.", "turning groups about their bonds, with no energies, 2 runs: 2 to 3 s each on 4 vCPUs (AMD EPYC).", "checks of the proposed structures with the learned potential PET-MAD and D3(BJ), 2 runs (137 atoms): 398 to 494 s each on 8 vCPUs (Intel Xeon).", "r²SCAN+rVV10 search for saddles and their ends in the DFT code, with the learned potential PET-MAD choosing the steps, 2 runs (137 atoms): 1,071 to 2,065 s each on 32 vCPUs (AMD EPYC, Intel Xeon).", "r²SCAN+rVV10 search for saddles and their ends in the DFT code, with the learned potential PET-MAD choosing the steps, 2 runs (137 atoms): 857 to 987 s each on 16 vCPUs (AMD EPYC, Intel Xeon).", "r²SCAN+rVV10 relaxation of a molecule in the DFT code, with the learned potential PET-MAD choosing the steps (5 atoms): 47 s on 8 vCPUs (Intel Xeon).", "r²SCAN+rVV10 single point of a molecule in the DFT code, with a search for lower electronic states (5 atoms): 26 s on 8 vCPUs (Intel Xeon).", "rev-vdW-DF2 single point of a molecule in the DFT code, with a search for lower electronic states (17 atoms): 25 s on 16 vCPUs (AMD EPYC).", "optB88-vdW single point of a molecule in the DFT code, with a search for lower electronic states (17 atoms): 22 s on 16 vCPUs (AMD EPYC).", "HSE06-D3(BJ) single point of a molecule in the DFT code, with a search for lower electronic states (17 atoms): 12 s on one H100.", "rev-vdW-DF2 single point of a molecule in the DFT code, with a search for lower electronic states (5 atoms): 24 s on 8 vCPUs (Intel Xeon).", "optB88-vdW single point of a molecule in the DFT code, with a search for lower electronic states (5 atoms): 21 s on 8 vCPUs (Intel Xeon).", "HSE06-D3(BJ) single point of a molecule in the DFT code, with a search for lower electronic states (5 atoms): 29 s on 8 vCPUs (Intel Xeon).", "rev-vdW-DF2 single point, with a search for lower electronic states, 2 runs (120 to 137 atoms): 57 to 87 s each on 16 vCPUs (AMD EPYC).", "optB88-vdW single point, with a search for lower electronic states, 2 runs (120 to 137 atoms): 74 to 204 s each on 16 vCPUs (AMD EPYC, Intel Xeon).", "HSE06-D3(BJ) single point, with a search for lower electronic states (120 atoms): 23 s on one H200.", "rev-vdW-DF2 single points on 4 structures in the DFT code, with a search for lower electronic states (137 atoms): 502 s on 16 vCPUs (Intel Xeon).", "optB88-vdW single points on 4 structures in the DFT code, with a search for lower electronic states (137 atoms): 343 s on 16 vCPUs (AMD EPYC).", "HSE06-D3(BJ) single points on 4 structures in the DFT code, with a search for lower electronic states (137 atoms): 10,251 s on 16 vCPUs (Intel Xeon).", "HSE06-D3(BJ) single point, with a search for lower electronic states (137 atoms): 1,399 s on 16 vCPUs (AMD EPYC).", "rev-vdW-DF2 single points on 3 structures in the DFT code, with a search for lower electronic states (137 atoms): 362 s on 16 vCPUs (Intel Xeon).", "optB88-vdW single points on 3 structures in the DFT code, with a search for lower electronic states (137 atoms): 390 s on 16 vCPUs (Intel Xeon).", "HSE06-D3(BJ) single points on 3 structures in the DFT code, with a search for lower electronic states (137 atoms): 2,393 s on 16 vCPUs (AMD EPYC).", "r²SCAN+rVV10 force constants by finite differences in the DFT code, 15 runs (17 to 137 atoms): 656 to 3,380 s each on 16 vCPUs (AMD EPYC, Intel Xeon).", "r²SCAN+rVV10 force constants by finite differences in the DFT code (5 atoms): 265 s on 8 vCPUs (Intel Xeon)."]}